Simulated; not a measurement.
{"formula": "La4Zr3O12", "space_group": "P1", "property": "spontaneous polarisation and its reversal", "method": {"name": "r²SCAN, by the Berry phase along a path from a relaxed non-polar structure, at 0 K", "program": "The DFT code, with our own scripts for that structure, the path, the branch and the barrier", "known_error": "In our tests on 22 ferroelectric phases, the polarisation at 0 K was typically 28% from the one measured at finite temperature and usually too high, by half or more in all five with barriers under 5 meV per atom. At worst it was 6.6 times the measured one in SrBi₂Ta₂O₉ and 3.5 times in Sn₂P₂S₆, or 1.9 and 2.3 times other published values, which we took up only after seeing those misses. No measurement tests the barrier or the field."}, "notes": ["The polarisation is the change from the reference, a non-polar structure halfway to the reversed crystal, on the one branch that the Berry phase follows over 7 points of a path from there to the crystal, which are interpolated and not relaxed. It is the charge that this route carries, and one that moves other atoms, or turns whole molecules, can give another size or the opposite sign.", "The components add as vectors along the cell's oblique axes, and so aren't projections.", "The reference was relaxed with its symmetry held, and is given with its own axes, origin and order of sites.", "The shifts of the crystal's sites run from the reference to the crystal, and are measured from the mean of the O atoms.", "The reference is the top of the path. Another route could be easier.", "The ideal field comes from the path's steepest slope of the energy against the polarisation, with the whole crystal turning over at once. Real crystals switch at far lower fields, by moving the walls between domains, if they don't break down first.", "Of three far references that were found, DFT was given only the one that a learned potential, PET-OMat, chose after relaxing each itself. No value here is the potential's.", "Beside a near reference, a far one is taken for the top of the polar well only where a firm path with a low barrier leads to it.", "The remaining notes are on the crystal's structure and ground state.", "The gap in r²SCAN is typically 20 to 30% too narrow, by our tests."], "caution": "Some of these results are doubtful; see the notes after them.", "structure": {"cell": {"a": 6.622, "b": 6.635, "c": 6.638, "alpha": 98.03, "beta": 98.81, "gamma": 100.44}, "sites": [["La", "1a", 0, 0, 0], ["La", "1a", 0.0981, 0.2662, 0.5671], ["La", "1a", 0.4024, 0.788, 0.7201], ["La", "1a", 0.5629, 0.0938, 0.2636], ["Zr", "1a", 0.3245, 0.5352, 0.1561], ["Zr", "1a", 0.7177, 0.4068, 0.8758], ["Zr", "1a", 0.8445, 0.7008, 0.4631], ["O", "1a", 0.023, 0.3791, 0.9584], ["O", "1a", 0.1016, 0.9446, 0.6737], ["O", "1a", 0.1052, 0.5824, 0.4159], ["O", "1a", 0.275, 0.2513, 0.2676], ["O", "1a", 0.2855, 0.81, 0.0546], ["O", "1a", 0.3974, 0.4544, 0.8392], ["O", "1a", 0.5244, 0.7588, 0.4076], ["O", "1a", 0.6384, 0.0971, 0.9184], ["O", "1a", 0.663, 0.4872, 0.1846], ["O", "1a", 0.7522, 0.3183, 0.5696], ["O", "1a", 0.7701, 0.6994, 0.7692], ["O", "1a", 0.8801, 0.9529, 0.3097]], "relaxed_in": "r²SCAN", "starting_structure": "a guess, made by putting other elements into another crystal's structure, and relaxing or resizing it with learned potentials"}, "values": {"spontaneous_polarisation_μC_per_cm2": 39.2, "switching_barrier_upper_bound_meV_per_atom": 53.3, "polar_well_depth_upper_bound_meV_per_atom": 53.3, "ideal_switching_field_upper_bound_MV_per_cm": 22.9, "its_components_along_the_axes_μC_per_cm2": {"a": 35.1, "b": 20.5, "c": -6.2}, "quanta_between_branches_μC_per_cm2": {"a": 38.0, "b": 38.1, "c": 38.1}, "shifts_along_the_polarisation_Å": {"La1": 0.25, "La2": 0.15, "La3": 0.03, "La4": 0.42, "Zr1": 0.48, "Zr2": 0.26, "Zr3": 0.26, "O1": 0.19, "O2": -1.01, "O3": 0.11, "O4": 0.15, "O5": 0.28, "O6": 0.11, "O7": 0.26, "O8": 0.19, "O9": -0.59, "O10": 0.12, "O11": -0.04, "O12": 0.21}, "reference_band_gap_eV": 3.8, "reference_energy_above_the_crystal_meV_per_atom": 53.3, "reference_structure": {"space_group": "P-1", "cell": {"a": 6.523, "b": 6.674, "c": 6.76, "alpha": 101.61, "beta": 95.81, "gamma": 96.39}, "sites": [["La", "2i", 0.1377, 0.5386, 0.2724], ["La", "2i", 0.4219, 0.7396, 0.836], ["Zr", "1a", 0, 0, 0], ["Zr", "2i", 0.2865, 0.1397, 0.5638], ["O", "1b", 0, 0, 0.5], ["O", "1e", 0.5, 0.5, 0], ["O", "2i", 0.0988, 0.7176, 0.0047], ["O", "2i", 0.1978, 0.4359, 0.6162], ["O", "2i", 0.224, 0.1781, 0.2498], ["O", "2i", 0.275, 0.06, 0.8496], ["O", "2i", 0.3956, 0.8104, 0.4736]]}}, "ground_state": {"method": "r²SCAN", "program": "dft", "energy_above_hull_meV_per_atom": 65, "magnetic_order": "none"}, "notes_on_the_results": {"notes": ["The path has a gap at every point that was calculated.", "The search went on to far references, which take a large shear, or a shift of over 1.2 Å for some atom or 0.56 Å as a root mean square. Their paths' values are printed only for comparison, since a real crystal may well not switch by so long a route.", "A far one, in space group P-1, lies 23.9 meV per atom below the crystal. Its unrelaxed path's barrier is 489 meV per atom from the crystal's side and 513 from that lower structure's, and it carries 126 μC/cm².", "A far reference lies below the crystal, so the crystal is at best metastable.", "The remaining notes are on the crystal's structure and ground state.", "Another structure of this formula, one built by analogy with a form of Y₄Zr₃O₁₂, in space group P-1, lies 24 meV per atom below the crystal."]}, "run_times": {"this_property": ["r²SCAN relaxation, 2 runs (19 atoms, 36 k-points): 11 s (7 steps) and 20 s (14 steps) on 16 vCPUs (AMD EPYC).", "r²SCAN single point, 2 runs (19 atoms): 16 s (144 k-points) and 18 s (168 k-points) on 16 vCPUs (AMD EPYC).", "r²SCAN single point with band energies, 6 runs (19 atoms, 36 k-points): from 9 s (bands at 51 k-points) to 21 s (bands at 150 k-points) on 16 vCPUs (AMD EPYC), summing to 86 s.", "r²SCAN single point with band energies (19 atoms, 36 k-points, bands at 15 k-points): 17 s on 4 vCPUs (AMD EPYC).", "r²SCAN single point with Berry-phase polarisation, 17 runs (19 atoms, 4×4×4 k-mesh): 29 to 89 s each on 16 vCPUs, summing to 12 min.", "The learned potential PET-OMat, screening of polarisation-switching paths (19 atoms, 3 paths): 27 s on 4 vCPUs (Intel Xeon).", "Together these used 4.0 vCPU-hours."]}}